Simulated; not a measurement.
{"formula": "ZnAl2O4", "space_group": "Fd-3m", "property": "the band gap in LAK, TASK, mTASK or HLE17, semilocal stand-ins for a hybrid", "method": {"name": "a meta-GGA made for gaps, starting from the crystal as relaxed in r²SCAN", "program": "VASP 6.6.1", "settings": {"functional": "HLE17"}, "run_in": "HLE17", "in_general": "Each meta-GGA is self-consistent on the ground state's structure and magnetic order, without spin–orbit coupling. In our tests against measured gaps, mean errors for s–p semiconductors and wide-gap insulators were: TASK +0.1 and −0.5 eV, mTASK +0.4 and +0.5, LAK −0.2 and −2.4, HLE17 −0.3 and −1.7, and r²SCAN −0.6 and −2.5. All were low for oxides with empty d shells, and TASK averaged −0.7 in oxides and fluorides. VASP gives the levels, and our own scripts find the band edges. Any check in GPAW calls Libxc through a wrapper of our own for LAK and HLE17, and makes some of its PAW files afresh.", "caveats": ["HLE17's authors scaled its exchange and correlation empirically, partly to match semiconductors' measured band gaps, and this crystal may have been among those used."]}, "values": {"band_gap_in_HLE17_in_eV": 5.28, "excess_of_the_least_direct_gap_over_the_band_gap_in_HLE17_in_eV": 0}, "structure": {"origin_choice": 2, "cell": {"a": 8.079}, "sites": [["Zn", "8a", 0.125, 0.125, 0.125], ["Al", "16d", 0.5, 0.5, 0.5], ["O", "32e", 0.2641, 0.2641, 0.2641]], "relaxed_in": "r²SCAN", "starting_structure": "a measured one from the Crystallography Open Database"}, "notes_on_the_results": {"notes": ["Band gap in HLE17, by VASP, on the structure that r²SCAN gave: 5.28 eV, direct, at Γ.", "Band gap in r²SCAN itself, by our DFT code in the ground state: 4.77 eV, direct, at Γ."]}, "run_times": {"this_calculation": ["VASP, HLE17 ground state and band-edge search (14 atoms, 4×4×4 k-mesh): 1.7 min on 16 vCPUs (AMD EPYC)."]}}